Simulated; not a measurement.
{"formula": "KCoF3", "space_group": "Pm-3m", "property": "relaxed structure and ground state", "method": {"name": "PBE+U (U = 3.32 eV on Co)", "program": "dft", "in_general": "The crystal is relaxed with density functional theory in a plane-wave PAW code, using PBE+U, with spin. That is PBE, a GGA functional, with Dudarev's U of 2.4 eV on V, 2.8 eV on Cr, 3.9 eV on Mn, 3.5 eV on Fe, 3.32 eV on Co, 6.2 eV on Ni, 4.38 eV on Mo and 6.2 eV on W. DFT starts from a learned potential's guess (PET-MAD or PET-OMat) where that lies near the starting structure, and from the starting structure too where the guess goes far. A few collinear magnetic orders are tried wherever a moment survives, and the relaxation keeps the starting symmetry unless such an order, or an order of the orbitals, lowers it. All this is at 0 K, for perfectly ordered crystals, without zero-point energy, spin–orbit coupling or long-range dispersion forces. Each U acts on the metal's d orbitals, made orthogonal to its neighbours' orbitals. The values are those that Wang et al. use (2021, Sci. Rep. 11, 15496), but we refitted V's, Cr's and Fe's to measured enthalpies, since theirs act on other orbitals and are too strong on these. With a U the d electrons can settle in several states, so the DFT code searches for the lowest within the cell. Where its orbitals have less symmetry than the crystal, the atoms are free to follow.", "caveats": ["The reference energies of O₂, F₂, Cl₂ and each metal with a U, and most values of U, were fitted to measured formation enthalpies, which may have included this crystal's."]}, "values": {"volume_Å3_per_atom": 14.16, "density_g_per_cm3": 3.64, "formation_energy_eV_per_atom": -2.663, "band_gap_eV": 3.57, "least_direct_gap_eV": 3.59, "magnetic_order": "antiferromagnetic", "net_spin_moment_μB_per_formula_unit": 0.0, "largest_atomic_spin_moment_μB": 2.6}, "structure": {"cell": {"a": 4.137}, "sites": [["K", "1a", 0, 0, 0], ["Co", "1b", 0.5, 0.5, 0.5], ["F", "3c", 0, 0.5, 0.5]], "relaxed_in": "PBE+U (U = 3.32 eV on Co)", "starting_structure": "a measured one from the Crystallography Open Database", "before_relaxation": {"space_group": "Pm-3m", "cell": {"a": 4.071}, "sites": [["K", "1a", 0, 0, 0], ["Co", "1b", 0.5, 0.5, 0.5], ["F", "3c", 0, 0.5, 0.5]]}}, "measured": ["Measured at an unlisted temperature: a = 4.071 Å (Knox, Acta Crystallographica 14, 583, 1961; COD 2310428). The relaxed volume is 4.9% larger."], "notes_on_the_results": {"notes": ["Relaxed KCoF₃: space group Pm-3m, 5 atoms in the primitive cell, 14.16 Å³ per atom, 3.64 g/cm³", "Neighbours: K has 12 F at 2.93 Å [KF₁₂ cuboctahedron]. Co has 6 F at 2.07 Å [CoF₆ octahedron]. F has 2 Co at 2.07 Å (180° apart) and 4 K at 2.93 Å. The shortest K–Co distance is 3.58 Å.", "Formation energy: −2.663 eV per atom, from bcc K (space group Im-3m), Co's fitted energy and F₂'s fitted energy.", "Magnetism: antiferromagnetic, with no net moment. Spins are opposed in all of the Co–Co pairs at 4.14 Å and in none at 5.85 Å. The spins form alternating (111) layers, 2.4 Å apart. The pairs that F bridges at over 140° are Co–F–Co at 4.14 Å (180°), all opposed. The moments within atomic spheres, whose radii are about 0.4 of each atom's shortest bond and so grow with it, are Co ±2.60 μB.", "This is the lowest state found from six collinear starts. On the structure relaxed from parallel spins, rougher runs with fewer k-points give the states these energies in meV per Co, by the share of Co–Co pairs that are opposed: this order (all at 4.15 Å), −53; 2/3 at 4.15 Å, −37; 1/3 at 4.15 Å, −19.1; parallel, 0. With each relaxed and with the full k-points, this state lies 54 meV per Co below parallel spins. The list leaves out the state without moments, which lies at +2170.", "Occupations of the d shells' natural orbitals, out of 1 for each spin, with U = 3.32 eV on Co: Co, majority 1.00 × 3, 0.99 × 2 and minority 1.00 × 2, 0.10 × 2, 0.04.", "These electrons may settle in several states, and this is the lowest that a search found in this cell. Their orbitals have less symmetry than the starting structure, and the atoms were free to follow. A run that starts from free atoms' orbitals, with high parallel spins, ends instead in a metal. Before any relaxation, that lies 202 meV per atom above the lowest state that a search of the orbitals finds.", "Band gap (PBE+U): 3.57 eV, indirect. The least direct gap is 3.59 eV. That is in the zone of the magnetic cell, which is twice as large as the crystal's primitive cell and folds its bands."]}, "run_times": {"this_calculation": ["PBE+U single point, 17 runs: from 1 s (5 atoms, 108 k-points, light settings) to 20 s (10 atoms, 4×4×4 k-mesh, spin-polarised) on 4 vCPUs, summing to 97 s.", "PBE+U single point (10 atoms, 4×4×4 k-mesh, spin-polarised): 17 s on 16 vCPUs (AMD EPYC).", "PBE+U search for the lowest filling of the orbitals, 3 runs (spin-polarised, light settings): from 5 s (5 atoms, 32 k-points) to 38 s (10 atoms, 16 k-points) on 4 vCPUs, summing to 49 s.", "PBE+U relaxation, 4 runs (spin-polarised): from 6 s (5 atoms, 128 k-points, 3 steps) to 1.8 min (10 atoms, 4×4×4 k-mesh, 17 steps) on 4 vCPUs, summing to 2.4 min.", "PBE+U relaxation, 2 runs (10 atoms, spin-polarised): 11 s (7×7×7 k-mesh, 4 steps) and 25 s (300 k-points, 2 steps) on 16 vCPUs (AMD EPYC).", "PBE+U single point with band energies, 2 runs (10 atoms, 7×7×7 k-mesh, spin-polarised): 21 s (bands at 61 k-points) and 21 s (bands at 19 k-points) on 4 vCPUs (AMD EPYC).", "Together these used 36 vCPU-minutes."]}}